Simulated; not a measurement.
{"formula": "C9H14O5", "space_group": "P2_1", "property": "spin–orbit splittings at the band edges", "method": {"name": "r²SCAN with spin–orbit coupling", "program": "dft", "known_error": "In our tests on 11 semiconductors with no atom heavier than tellurium, r²SCAN's split-off energies were typically 5% under the measured ones (in Carrier and Wei, arXiv:cond-mat/0403409), while its gaps are usually too narrow, and its spin splittings have had only one test against measurement (Sakano et al., arXiv:1205.3005)."}, "notes": ["The bands, and so the gap, were made self-consistent with spin–orbit coupling, with no atom moved.", "Coordinates of k are in the reciprocal axes of the conventional cell.", "The remaining notes are on the crystal's structure and ground state.", "In a crystal of molecules, the gap in r²SCAN+rVV10 was typically 35 to 45% narrower than by G₀W₀ in our tests."], "values": {"r²SCAN_gap_without_the_coupling_eV": 4.81, "r²SCAN_gap_with_the_coupling_eV": 4.81, "valence_top_at": "near k = (0.17, 0, 0.33)", "conduction_bottom_at": "near k = (0.04, 0.42, −0.46)", "valence_spin_splitting_meV": 2, "conduction_spin_splitting_meV": 1}, "structure": {"cell": {"a": 8.191, "b": 5.864, "c": 10.33, "beta": 110.66}, "sites": [["C", "2a", -0.0002, 0, 0.2575], ["C", "2a", 0.0989, 0.4897, 0.6442], ["C", "2a", 0.1527, 0.0904, 0.9022], ["C", "2a", 0.2372, 0.3252, 0.9179], ["C", "2a", 0.2548, 0.3274, 0.6906], ["C", "2a", 0.3327, 0.6851, 0.6251], ["C", "2a", 0.3568, 0.3704, 0.0644], ["C", "2a", 0.3732, 0.4302, 0.6204], ["C", "2a", 0.4349, 0.8791, 0.3151], ["H", "2a", 0.0108, 0.4497, 0.5397], ["H", "2a", 0.079, 0.1544, 0.2759], ["H", "2a", 0.0878, 0.8526, 0.2787], ["H", "2a", 0.072, 0.0797, 0.9665], ["H", "2a", 0.0712, 0.0506, 0.7958], ["H", "2a", 0.2202, 0.1514, 0.6576], ["H", "2a", 0.254, 0.9599, 0.9354], ["H", "2a", 0.2841, 0.3574, 0.1345], ["H", "2a", 0.3653, 0.9778, 0.3686], ["H", "2a", 0.3982, 0.3592, 0.4429], ["H", "2a", 0.413, 0.5406, 0.0725], ["H", "2a", 0.3855, 0.9242, 0.2059], ["H", "2a", 0.4122, 0.6981, 0.3254], ["H", "2a", 0.4617, 0.2447, 0.094], ["O", "2a", 0.1124, 0.5047, 0.8828], ["O", "2a", 0.1772, 0.7129, 0.638], ["O", "2a", 0.3016, 0.37, 0.4775], ["O", "2a", 0.3449, 0.346, 0.8352], ["O", "2a", 0.418, 0.8469, 0.6127]], "relaxed_in": "r²SCAN+rVV10", "starting_structure": "a measured one from the Crystallography Open Database"}, "ground_state": {"method": "r²SCAN+rVV10", "program": "dft", "energy_above_hull_meV_per_atom": 190, "magnetic_order": "none"}, "notes_on_the_results": {"notes": ["Without the coupling, neither edge is a threefold level that lies clear of the other bands, so no split-off energy is given.", "Spins at the valence edge: the band's two branches lie 2.1 meV apart. The edge lies 0.141 Å⁻¹ from the zone-boundary point k = (0, 0, 0.5), where time reversal makes them meet, and 8.7 meV higher than the band there. That is more than the splitting, so the edge has been moved by something else, and no linear coefficient describes it.", "Spins at the conduction edge: the band's two branches lie 1.1 meV apart. The edge lies 0.103 Å⁻¹ from the zone-boundary point k = (0, 0.5, 0.5), where time reversal makes them meet, and 14 meV lower than the band there. That is more than the splitting, so the edge has been moved by something else, and no linear coefficient describes it.", "The remaining notes are on the crystal's structure and ground state.", "Its volume ends 6% smaller than in the measured structure from which it began. The calculation leaves out thermal and zero-point expansion."]}, "run_times": {"this_property": ["r²SCAN single point, 2 runs (56 atoms): 8 s (24 k-points) and 18 s (96 k-points) on 16 vCPUs (AMD EPYC).", "r²SCAN single point with band energies, 2 runs (56 atoms, 24 k-points): 24 s (bands at 58 k-points) and 34 s (bands at 63 k-points) on 16 vCPUs.", "r²SCAN+SOC single point with band energies (56 atoms, 24 k-points, with a search for the band edges over many further k-points): 1.9 min on 16 vCPUs (AMD EPYC).", "Together these used 52 vCPU-minutes."]}}